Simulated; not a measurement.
{"formula": "Sr2RhAu3Sn4", "space_group": "P-4m2", "property": "Bader charges", "method": {"name": "r²SCAN, with Bader's analysis of the density", "program": "our DFT code", "known_error": "In our tests on over 100 crystals, our DFT code's and VASP's mean charges of an element differed by 0.01 e in the median, and by about 0.3 e at most, in perchlorates, where our DFT code's match a calculation with all the electrons."}, "notes": ["Sites are numbered by element in the order of the structure's list, and are given only where an element's atoms differ by 0.05 e or more.", "A Bader charge is not an oxidation state: in a salt it's usually smaller, and in an alloy it also counts how the atoms share the space.", "Our own script averages the atoms' charges, and gives any maximum of the density on a bond between two like atoms of a non-metal or metalloid to those atoms.", "Electrons between the atoms, as in an electride, count as an atom's unless the density has a maximum there.", "The values leave out spin–orbit coupling."], "structure": {"cell": {"a": 4.663, "c": 11.24}, "sites": [["Sr", "2g", 0, 0.5, 0.2407], ["Rh", "1a", 0, 0, 0], ["Au", "1b", 0.5, 0.5, 0], ["Au", "2g", 0, 0.5, 0.6418], ["Sn", "1c", 0.5, 0.5, 0.5], ["Sn", "1d", 0, 0, 0.5], ["Sn", "2g", 0, 0.5, 0.8816]], "relaxed_in": "r²SCAN", "starting_structure": "a calculated one from the Alexandria database"}, "values": {"mean_charges_e": {"Sr": 1.45, "Rh": -0.78, "Au": -1.08, "Sn": 0.28}, "charges_of_unlike_sites_e": {"Au1": -0.94, "Au2": -1.15, "Sn1": 0.25, "Sn2": 0.25, "Sn3": 0.31}, "mean_basin_volumes_Å3": {"Sr": 20.1, "Rh": 24.0, "Au": 28.3, "Sn": 23.9}}, "ground_state": {"method": "r²SCAN", "program": "our DFT code", "energy_above_hull_meV_per_atom": 52, "magnetic_order": "none"}, "run_times": {"this_property": ["Our DFT code, r²SCAN single point with Bader charges (10 atoms, 384 k-points): 40 s on 4 vCPUs (AMD EPYC)."]}}